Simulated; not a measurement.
{"formula": "SrGa4O7", "space_group": "C2/c", "property": "core-level shift in X-ray photoemission", "of": {"line": "Ga 2p", "reference": "gallium, in space group 64"}, "method": {"name": "r²SCAN without spin–orbit coupling, with a core electron taken out of one atom in a supercell of 48 atoms, and the valence electrons relaxed (ΔSCF). Our own script subtracts the reference crystal's result", "program": "VASP 6.6.1, with our DFT code and pydefect 0.10.1 for a charged supercell's images", "known_error": "In our tests on 16 lines of oxides with a gap, 11 shifts were 0.4 to 1.5 eV above the measured ones, by 1.1 on average, and the others, which were Ti's and those of the narrow-gap Bi₂O₂Se, were up to 0.8 below them."}, "notes": ["The hole leaves the supercell charged. The screening part includes a correction of +0.75 eV for its periodic images, with the electrons' permittivity of 3.1 to 3.2 that our DFT code gives in r²SCAN.", "Counted from the valence band's top, as the known error's measurements of such crystals are too, a shift tells as much of that top as of the atom's charge. Counted from the Fermi level, as most spectra are, the line would lie higher by up to that top's real distance from the conduction band. The top is r²SCAN's, whose error differs between kinds of state, so a small shift between two crystals with unlike tops may be the functional's.", "The sites of Ga are numbered as the structure lists them, and a value without a site is the mean over its atoms.", "A positive shift is a higher binding energy than the reference's. The initial-state part is from the level's depth in the ground state, and the screening part is positive where the hole is screened less well than in the reference. Satellites, vibrations and surfaces are left out.", "The level's depth is from the crystal's own cell, and the screening part from two runs of the supercell with the same settings, with the hole and without. There the hole's atom is a species of its own, and the others may have softer PAW files.", "The reference was calculated at its measured structure.", "The remaining notes are on the crystal's structure and ground state.", "The gap in r²SCAN is typically 20 to 30% too narrow, by our tests."], "structure": {"cell": {"a": 13.488, "b": 9.214, "c": 5.712, "beta": 105.81}, "sites": [["Sr", "4e", 0, 0.1869, 0.25], ["Ga", "8f", 0.1195, 0.4396, 0.7595], ["Ga", "8f", 0.1684, 0.0881, 0.7971], ["O", "4e", 0, 0.4651, 0.25], ["O", "8f", 0.1163, 0.0456, 0.053], ["O", "8f", 0.1205, 0.2576, 0.6466], ["O", "8f", 0.1887, 0.4375, 0.0946]], "relaxed_in": "r²SCAN", "starting_structure": "a measured one from the Crystallography Open Database"}, "values": {"binding_energy_from_the_valence_band_top_eV": 1115.5, "binding_energy_shift_eV": -0.9, "initial_state_part_eV": -3.27, "screening_part_eV": 2.37, "binding_energy_from_the_valence_band_top_by_site_eV": {"Ga1": 1115.59, "Ga2": 1115.41}, "binding_energy_shift_by_site_eV": {"Ga1": -0.82, "Ga2": -0.99}, "initial_state_part_by_site_eV": {"Ga1": -3.18, "Ga2": -3.36}, "screening_part_by_site_eV": {"Ga1": 2.36, "Ga2": 2.37}, "counted_from": "the valence band's top", "reference_counted_from": "the Fermi level"}, "ground_state": {"method": "r²SCAN", "program": "our DFT code", "energy_above_hull_meV_per_atom": 4, "magnetic_order": "none"}, "run_times": {"this_property": ["Our DFT code, r²SCAN DFPT permittivity and Born charges with their ground state (24 atoms, 32 k-points, 192-point k-mesh for the field's response in a reduced basis): 3.2 min on 16 vCPUs (AMD EPYC).", "pydefect, image-charge correction: 1 s on 4 vCPUs (AMD EPYC).", "Its runs, timed or not, include those on its reference."]}}